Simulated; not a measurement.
{"formula": "Ba2Y2O5", "space_group": "C2/m", "property": "point defect", "of": {"defect": "Zr on Y's site"}, "method": {"name": "DD-RSH-CAM supercell at one k-point, with the atoms held where r²SCAN left them after a search in PBEsol, and corrected for its size", "program": "VASP 6.6.1, with our DFT code for the band gap and the permittivities, and pydefect 0.10.1 for the correction", "known_error": "Seventeen donors' levels were 0.19 eV from measured ones on average, but the six deeper than 0.1 eV were 0.4 off and the worst 1.7."}, "notes": ["Charges from +1 to −1 were calculated, in a supercell of 72 atoms whose images lie 11.1 Å apart. There, at one mean-value k-point, away from Γ, VASP relaxed ten defect structures with PBEsol, and then, with r²SCAN, the best at each charge that the defect held. A relaxation stops, often at its first step in the second functional, once it is predicted to gain under 4 meV more in the first or 8 meV in the second, and that gain is counted. One that runs out of steps may have up to 50 meV left. The size correction (after Kumagai and Oba) uses a static permittivity of 13.9 to 19.9 by axis.", "Only the nearest neighbours are listed, so longer bonds may be left out.", "The remaining notes are on the crystal's structure and ground state.", "The gap in r²SCAN is typically 20 to 30% too narrow, by our tests."], "caution": "Some of these results are doubtful; see the notes after them.", "values": {"host_band_gap_eV": 5.71, "stable_charges": [1, 0], "transition_levels": [{"charges": "+1/0", "above_valence_band_eV": 5.68, "below_conduction_band_eV": 0.04, "kind": "shallow donor"}]}, "structure": {"cell": {"a": 12.346, "b": 4.299, "c": 7.082, "beta": 123.71}, "sites": [["Ba", "4i", 0.3702, 0, 0.0214], ["Y", "4i", 0.1125, 0, 0.4132], ["O", "2a", 0, 0, 0], ["O", "4i", 0.1133, 0, 0.7265], ["O", "4i", 0.3442, 0, 0.6188]], "relaxed_in": "r²SCAN", "starting_structure": "a calculated one from the Alexandria database"}, "ground_state": {"method": "r²SCAN", "program": "our DFT code", "energy_above_hull_meV_per_atom": 56, "magnetic_order": "none"}, "notes_on_the_results": {"notes": ["VASP then ran DD-RSH-CAM on two of the defect's structures and on the perfect cell, with the atoms held. Those are the states that were stable in r²SCAN or might become so, with any other spin that lay lowest in PBEsol but that neither of the two could hold, and the hybrid hasn't tested any other charge. The valence-band top is the perfect cell's highest level, moved by r²SCAN's step from its k-point to the true top, and the gap of 5.7 eV is DD-RSH-CAM's by our DFT code. DD-RSH-CAM's share of exact exchange falls from 100% at short range to 26% at long range, which is the inverse of the crystal's electronic permittivity, and is half way between at 0.4 Å.", "As the Fermi level rises through the gap, the defect's charge goes from +1 to 0. (+1/0) is shallow: no deeper state of its electron was found, and a hydrogen-like model with a calculated band mass of 0.69 free-electron masses binds it by roughly 0.035 eV. No negative state was found to be stable in the gap.", "Counting from the valence-band top, the study from r²SCAN's energies, in HSE06's gap of 4.3 eV, has (+1/0) shallow, about 0.035 eV from the conduction-band bottom by a hydrogen-like model.", "At a charge of +1, it has 6 O at 2.08 to 2.25 Å, where Y had 6 O at 2.21 to 2.45 Å.", "In DD-RSH-CAM some of the charge is in a band at a charge of 0, so that state is left out.", "Where Zr has a partly filled d or f shell, its levels are less sure, since its structures and spins come from semilocal functionals, and a hybrid too can misplace such a shell. At a charge of −1 the extra electrons spread widely from each of the search's usual starting structures that settled in PBEsol, whose conduction band lies too low. So four distorted starting structures were relaxed again at a k-point where that band lies 0.55 eV higher. None gave a settled structure with those electrons localised in the gap. A DX centre isn't ruled out.", "These further numbers aren't settled. A state at a charge of 0 isn't counted, since some of the charge is in a band. If it is counted, then by DD-RSH-CAM's own states, at +1 and 0, (+1/0) lies 0.38 eV below the conduction-band bottom. The energy of so spread an electron depends on the cell. At its one k-point, the perfect crystal's lowest empty level lies 0.16 eV above the conduction-band bottom, and the electron gains up to 0.42 eV by exchange with itself.", "A shallow level's depth isn't the hybrid's own, since the model takes its mass and permittivity from the study in r²SCAN. In our tests on nine oxides of Zn, Cd or main-group metals, DD-RSH-CAM's gap was always wider than the measured one, by 0.7 eV on average. So this gap may be too wide, and levels may lie nearer one edge or both than is given.", "The remaining notes are on the crystal's structure and ground state.", "Another structure of this formula, one built by analogy in space group Pbam, lies 5 meV per atom below the crystal."]}, "run_times": {"this_property": ["Our DFT code, r²SCAN DFPT permittivity and Born charges with their ground state (9 atoms, 72 k-points, further k-points of its own for the field's response): 11 s on 16 vCPUs (AMD EPYC).", "Our DFT code, RPA@r²SCAN dielectric matrix at one q-point with its ground state (9 atoms, 4 k-points, 652 empty bands, 150 eV screening cutoff): 9 s on 16 vCPUs (AMD EPYC).", "Our DFT code, DD-RSH-CAM single point (9 atoms, 36 k-points): 30 s on 16 vCPUs (AMD EPYC).", "Our DFT code, DD-RSH-CAM's screened stand-in single point with band energies (9 atoms, 36 k-points, bands at 3 k-points): 23 s on 16 vCPUs (AMD EPYC).", "Our DFT code, r²SCAN single point (9 atoms, 72 k-points): 7 s on 4 vCPUs (Intel Xeon Platinum 8488C).", "Our DFT code, HSE06 single point with band energies (9 atoms, 36 k-points, bands at 3 k-points): 29 s on 16 vCPUs (AMD EPYC).", "Our DFT code, r²SCAN single point with band energies (9 atoms, 135 k-points, bands at 4 k-points): 6 s on 4 vCPUs (AMD EPYC 9R45).", "Our DFT code, r²SCAN DFPT Γ-point phonons, permittivity and Born charges with their ground state (9 atoms, 72 k-points, further k-points of its own for the field's response): 19 s on 16 vCPUs (AMD EPYC).", "pydefect, finite-size charge corrections, 13 runs: 2 s each on 4 vCPUs (Intel Xeon), summing to 26 s.", "Its runs, timed or not, include those on the perfect crystal, and the semilocal search for the defect's structures."]}}